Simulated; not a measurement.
{"formula": "MnGeAs2", "space_group": "I-42d", "property": "relaxed structure and ground state", "method": {"name": "r²SCAN+rVV10", "program": "dft", "in_general": "The crystal is relaxed with density functional theory in a plane-wave PAW code, using r²SCAN+rVV10, with spin. That is r²SCAN, a meta-GGA functional, with the nonlocal rVV10 term for dispersion forces. DFT starts from a learned potential's guess (PET-MAD or PET-OMat) where that lies near the starting structure, and from the starting structure too where the guess goes far. A few collinear magnetic orders are tried wherever a moment survives, and the relaxation keeps the starting symmetry unless such an order lowers it. All this is at 0 K, for perfectly ordered crystals, without zero-point energy, spin–orbit coupling or a Hubbard U."}, "values": {"volume_Å3_per_atom": 23.15, "density_g_per_cm3": 4.98, "formation_energy_eV_per_atom": -0.175, "cohesive_energy_eV_per_atom": 3.59, "band_gap_eV": 1.04, "least_direct_gap_eV": 1.42, "magnetic_order": "antiferromagnetic", "net_spin_moment_μB_per_formula_unit": 0.0, "largest_atomic_spin_moment_μB": 4.06}, "structure": {"cell": {"a": 5.802, "c": 11.003}, "sites": [["Mn", "4a", 0, 0, 0], ["Ge", "4b", 0, 0, 0.5], ["As", "8d", 0.2614, 0.25, 0.125]], "relaxed_in": "r²SCAN+rVV10", "starting_structure": "a calculated one from the Alexandria database", "before_relaxation": {"space_group": "I-42d", "cell": {"a": 5.791, "c": 11.388}, "sites": [["Mn", "4a", 0, 0, 0], ["Ge", "4b", 0, 0, 0.5], ["As", "8d", 0.2445, 0.25, 0.125]]}}, "notes_on_the_results": {"notes": ["Relaxed MnGeAs₂: space group I-42d, 8 atoms in the primitive cell, 23.15 Å³ per atom, 4.98 g/cm³", "Neighbours: Mn has 4 As at 2.51 Å [MnAs₄ tetrahedron, angles 107 to 114°]. Ge has 4 As at 2.43 Å [GeAs₄ tetrahedron]. As has 2 Ge at 2.43 Å and 2 Mn at 2.51 Å. The shortest Mn–Mn distance is 4.00 Å, Mn–Ge 4.00 Å and Ge–Ge 4.00 Å.", "Formation energy: −0.175 eV per atom, from antiferromagnetic δ-Mn (space group Im-3m, lower in r²SCAN+rVV10 than its usual form), Ge (space group Fd-3m) and grey As (space group R-3m).", "Magnetism: antiferromagnetic, with no net moment. Spins are opposed in all of the Mn–Mn pairs at 4.00 Å. The spins form alternating (001) layers, 2.8 Å apart. The moments within atomic spheres, whose radii are about 0.4 of each atom's shortest bond and so grow with it, are Mn ±4.06 μB.", "This is the lowest state found from six collinear starts. On the structure relaxed from parallel spins, rougher runs with fewer k-points give the states these energies in meV per Mn, by the share of Mn–Mn pairs that are opposed: this order (all at 4.03 Å and none at 5.83 Å), −130; 3/4 at 4.03 Å and half at 5.83 Å, −107; half at 4.03 Å and none at 5.83 Å, −78; half at 4.03 Å and all at 5.83 Å, −77; parallel, 0. With each relaxed and with the full k-points, this state lies 137 meV per Mn below parallel spins. The list leaves out further states, from −61 up. In the list, the state at 0 is a metal.", "Band gap (r²SCAN+rVV10): 1.04 eV, indirect, from Γ to the zone-boundary point k = (0, 0, 1). The least direct gap is 1.42 eV, at a point near k = (0, 0, 0.15). Here k is in the reciprocal axes of the conventional cell."]}, "run_times": {"this_calculation": ["The learned potential PET-OMat, first guess at the structure, which DFT may not use (8 atoms): 14 s on 4 vCPUs (AMD EPYC).", "r²SCAN+rVV10 single point, 5 runs (8 atoms, spin-polarised): from 10 s (75 k-points) to 17 s (200 k-points) on 4 vCPUs (AMD EPYC), summing to 65 s.", "r²SCAN+rVV10 single point, 5 runs (spin-polarised): from 11 s (8 atoms, 432 k-points) to 33 s (16 atoms, 108 k-points, light settings) on 16 vCPUs, summing to 1.8 min.", "r²SCAN+rVV10 relaxation, 2 runs (8 atoms, spin-polarised): 10 s (75 k-points, 5 steps) and 15 s (200 k-points, 6 steps) on 16 vCPUs.", "r²SCAN+rVV10 single point with band energies, 2 runs (8 atoms, 200 k-points, spin-polarised): 10 s (bands at 7 k-points) and 15 s (bands at 49 k-points) on 16 vCPUs.", "r²SCAN+rVV10 single point with band energies (8 atoms, 200 k-points, bands at 5 k-points, spin-polarised): 19 s on 4 vCPUs (AMD EPYC).", "Together these used 48 vCPU-minutes."]}}